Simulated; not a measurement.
{"formula": "Mg2Co5SnB2", "space_group": "P4/mbm", "property": "magnetic ground state among collinear orders", "method": {"name": "r²SCAN", "program": "dft", "known_error": "On metals of V to Ni other than oxides and halides in our tests, it told rightly whether a magnet has a net moment or is an antiferromagnet in 82 of 96, made strong magnets' net moments 14% too large on average, and gave moments to 13 of 22 that have no magnetic order. Its competing phases and elements may have used any of our builds. Put on one zero, their energies agreed within 0.13 meV per atom in nine of ten, but about one magnetic run in fifty ended in another state."}, "notes": ["The moments are spins alone, and a site's is that within a sphere whose radius is about 0.4 of its atom's shortest bond.", "A label such as Co1 counts that element's sites, in the structure's order.", "The values with spin–orbit coupling rest on a further run, with no atom moved and the spins started along c. All the others leave it out.", "Moments that are too large can reverse the polarisation's sign, as they do in iron.", "r²SCAN puts the magnetic metals Cr, Fe and Co too low in energy beside many of their compounds, so one that has been made can seem unstable, most of all where that element is among its competing phases.", "In our tests r²SCAN made most magnetic metals' net moments too large, a few by over half. A weak moment can be several times too large, and even a large one may not be real."], "caution": "Some of these results are doubtful; see the notes after them.", "values": {"magnetic_order": "ferrimagnetic", "kind_of_order_is_decided_in_this_method": false, "net_moment_μB_per_formula_unit": 0.06, "magnetisation_T": 0.006, "site_moments_μB": {"Co1": -0.57, "Co2": {"from": -0.59, "to": 0.62}}, "spin_polarisation_at_fermi_level_percent": -19, "with_spin_orbit": {"sizes_of_spin_moments_μB": {"Co": {"from": 0.49, "to": 0.63}}, "net_spin_moment_μB_per_formula_unit": 0.08}, "without_it_on_the_same_k_points": {"sizes_of_spin_moments_μB": {"Co": {"from": 0.49, "to": 0.64}}, "net_spin_moment_μB_per_formula_unit": 0.08}, "list_of_orders": [{"order": "the ground state's order (spins opposed in 5/8 of the Co1–Co2 pairs at 2.48 Å, half of the Co2–Co2 pairs at 3.02 Å and 1/4 at 4.45 Å)", "energy_meV_per_magnetic_atom": -7.4}, {"order": "spins opposed in 3/4 of the Co1–Co2 pairs at 2.48 Å, half of the Co2–Co2 pairs at 3.02 Å and half at 4.45 Å", "energy_meV_per_magnetic_atom": -7.2}, {"order": "spins opposed in 5/8 of the Co1–Co2 pairs at 2.48 Å, half of the Co2–Co2 pairs at 3.02 Å and 3/4 at 4.45 Å", "energy_meV_per_magnetic_atom": -6.7}, {"order": "spins opposed in all of the Co1–Co2 pairs at 2.48 Å, all of the Co2–Co2 pairs at 3.02 Å and all at 4.45 Å", "energy_meV_per_magnetic_atom": -6.6}, {"order": "spins opposed in all of the Co1–Co2 pairs at 2.48 Å, none of the Co2–Co2 pairs at 3.02 Å and none at 4.45 Å", "energy_meV_per_magnetic_atom": 0}]}, "structure": {"cell": {"a": 8.881, "c": 2.893}, "sites": [["Mg", "4g", 0.1763, 0.6763, 0], ["Co", "2c", 0, 0.5, 0.5], ["Co", "8j", 0.0704, 0.2297, 0.5], ["Sn", "2a", 0, 0, 0], ["B", "4g", 0.3814, 0.8814, 0]], "relaxed_in": "r²SCAN", "starting_structure": "a calculated one from the Alexandria database"}, "ground_state": {"method": "r²SCAN", "program": "dft", "energy_above_hull_meV_per_atom": 80}, "notes_on_the_results": {"notes": ["Another order lies about as low in the rougher runs, and the net moment is small, so the kind of order isn't decided.", "By their coarse meshes of k-points, the list's energies can be several meV off.", "The polarisation is averaged over about 0.1 eV, and is negative since it favours the minority spin.", "Spins are opposed in 5/8 of the Co1–Co2 pairs at 2.48 Å and in 3/4 of the Co2–Co2 pairs at 2.51 Å.", "This is the lowest state found from 79 collinear starts. The list's distances and energies, per Co, are from rougher runs with fewer k-points, on the structure relaxed from parallel spins. With the two compared states relaxed and with the full k-points, this state lies 7.6 meV per Co below the state that parallel spins led to. Some spins of a parallel start turned over by themselves, so there is no relaxed parallel state to compare with. The list leaves out further states, from −6.4 up."]}}